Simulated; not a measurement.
{"formula": "C19H24Cl2N2O9", "space_group": "P1", "property": "electric field gradients and quadrupole couplings", "method": {"name": "r²SCAN+rVV10", "program": "dft", "known_error": "In our tests on 74 crystals, 83 quadrupole couplings of various elements lay typically 10% from the measured ones, and within 25% four times in five, though small ones can be far off."}, "notes": ["The gradients are for atoms at rest. Vzz is the tensor's principal value of largest size. A coupling is the size of eQVzz/h, for the isotope's tabulated quadrupole moment Q (Stone, IAEA, INDC(NDS)-0833, 2021). A site's number counts its element's sites in the structure's order.", "Our tests had no ²H, and no ¹⁴N in a molecule. Where water or a CH₃, NH₃ or NH₄ group turns, a measured coupling is an average, and can be far smaller.", "The remaining notes are on the crystal's structure and ground state.", "In a crystal of molecules, the gap in r²SCAN+rVV10 was typically 35 to 45% narrower than by G₀W₀ in our tests."], "caution": "Some of these results are doubtful; see the notes after them.", "values": {"sites": {"C1": {"Vzz_1e21_V_per_m2": 2.83, "asymmetry": 0.33}, "C2": {"Vzz_1e21_V_per_m2": -3.75, "asymmetry": 0.96}, "C3": {"Vzz_1e21_V_per_m2": 2.81, "asymmetry": 0.43}, "C4": {"Vzz_1e21_V_per_m2": 2.97, "asymmetry": 0.57}, "C5": {"Vzz_1e21_V_per_m2": 4.05, "asymmetry": 0.25}, "C6": {"Vzz_1e21_V_per_m2": 1.14, "asymmetry": 0.93}, "C7": {"Vzz_1e21_V_per_m2": 3.48, "asymmetry": 0.17}, "C8": {"Vzz_1e21_V_per_m2": 3.48, "asymmetry": 0.06}, "C9": {"Vzz_1e21_V_per_m2": 2.96, "asymmetry": 0.32}, "C10": {"Vzz_1e21_V_per_m2": 2.48, "asymmetry": 0.44}, "C11": {"Vzz_1e21_V_per_m2": -0.66, "asymmetry": 0.41}, "C12": {"Vzz_1e21_V_per_m2": 3.66, "asymmetry": 0.26}, "C13": {"Vzz_1e21_V_per_m2": 1.29, "asymmetry": 0.62}, "C14": {"Vzz_1e21_V_per_m2": 2.39, "asymmetry": 0.34}, "C15": {"Vzz_1e21_V_per_m2": -2.92, "asymmetry": 0.36}, "C16": {"Vzz_1e21_V_per_m2": 4.14, "asymmetry": 0.24}, "C17": {"Vzz_1e21_V_per_m2": 1.25, "asymmetry": 0.77}, "C18": {"Vzz_1e21_V_per_m2": 2.95, "asymmetry": 0.48}, "C19": {"Vzz_1e21_V_per_m2": 3.98, "asymmetry": 0.22}, "H1": {"Vzz_1e21_V_per_m2": 2.96, "asymmetry": 0.04, "isotope": "2H", "quadrupole_coupling_size_MHz": 0.205, "highest_NQR_line_MHz": 0.156}, "H2": {"Vzz_1e21_V_per_m2": 2.92, "asymmetry": 0.05, "isotope": "2H", "quadrupole_coupling_size_MHz": 0.202, "highest_NQR_line_MHz": 0.154}, "H3": {"Vzz_1e21_V_per_m2": 2.85, "asymmetry": 0.05, "isotope": "2H", "quadrupole_coupling_size_MHz": 0.197, "highest_NQR_line_MHz": 0.15}, "H4": {"Vzz_1e21_V_per_m2": 2.68, "asymmetry": 0.06, "isotope": "2H", "quadrupole_coupling_size_MHz": 0.185, "highest_NQR_line_MHz": 0.142}, "H5": {"Vzz_1e21_V_per_m2": 3.65, "asymmetry": 0.17, "isotope": "2H", "quadrupole_coupling_size_MHz": 0.253, "highest_NQR_line_MHz": 0.2}, "H6": {"Vzz_1e21_V_per_m2": 2.79, "asymmetry": 0.06, "isotope": "2H", "quadrupole_coupling_size_MHz": 0.193, "highest_NQR_line_MHz": 0.147}, "H7": {"Vzz_1e21_V_per_m2": 2.61, "asymmetry": 0.08, "isotope": "2H", "quadrupole_coupling_size_MHz": 0.18, "highest_NQR_line_MHz": 0.139}, "H8": {"Vzz_1e21_V_per_m2": 2.64, "asymmetry": 0.09, "isotope": "2H", "quadrupole_coupling_size_MHz": 0.182, "highest_NQR_line_MHz": 0.141}, "H9": {"Vzz_1e21_V_per_m2": 2.66, "asymmetry": 0.03, "isotope": "2H", "quadrupole_coupling_size_MHz": 0.184, "highest_NQR_line_MHz": 0.139}, "H10": {"Vzz_1e21_V_per_m2": 2.8, "asymmetry": 0.06, "isotope": "2H", "quadrupole_coupling_size_MHz": 0.194, "highest_NQR_line_MHz": 0.148}, "H11": {"Vzz_1e21_V_per_m2": 2.86, "asymmetry": 0.04, "isotope": "2H", "quadrupole_coupling_size_MHz": 0.198, "highest_NQR_line_MHz": 0.15}, "H12": {"Vzz_1e21_V_per_m2": 2.57, "asymmetry": 0.07, "isotope": "2H", "quadrupole_coupling_size_MHz": 0.178, "highest_NQR_line_MHz": 0.137}, "H13": {"Vzz_1e21_V_per_m2": 2.86, "asymmetry": 0.07, "isotope": "2H", "quadrupole_coupling_size_MHz": 0.198, "highest_NQR_line_MHz": 0.152}, "H14": {"Vzz_1e21_V_per_m2": 2.66, "asymmetry": 0.01, "isotope": "2H", "quadrupole_coupling_size_MHz": 0.184, "highest_NQR_line_MHz": 0.138}, "H15": {"Vzz_1e21_V_per_m2": 2.81, "asymmetry": 0.08, "isotope": "2H", "quadrupole_coupling_size_MHz": 0.194, "highest_NQR_line_MHz": 0.149}, "H16": {"Vzz_1e21_V_per_m2": 2.75, "asymmetry": 0.01, "isotope": "2H", "quadrupole_coupling_size_MHz": 0.19, "highest_NQR_line_MHz": 0.143}, "H17": {"Vzz_1e21_V_per_m2": 2.76, "asymmetry": 0.03, "isotope": "2H", "quadrupole_coupling_size_MHz": 0.191, "highest_NQR_line_MHz": 0.145}, "H18": {"Vzz_1e21_V_per_m2": 2.72, "asymmetry": 0.03, "isotope": "2H", "quadrupole_coupling_size_MHz": 0.188, "highest_NQR_line_MHz": 0.142}, "H19": {"Vzz_1e21_V_per_m2": 2.7, "asymmetry": 0.08, "isotope": "2H", "quadrupole_coupling_size_MHz": 0.187, "highest_NQR_line_MHz": 0.144}, "H20": {"Vzz_1e21_V_per_m2": 2.55, "asymmetry": 0.07, "isotope": "2H", "quadrupole_coupling_size_MHz": 0.176, "highest_NQR_line_MHz": 0.136}, "H21": {"Vzz_1e21_V_per_m2": 2.65, "asymmetry": 0.18, "isotope": "2H", "quadrupole_coupling_size_MHz": 0.183, "highest_NQR_line_MHz": 0.146}, "H22": {"Vzz_1e21_V_per_m2": 2.72, "asymmetry": 0.02, "isotope": "2H", "quadrupole_coupling_size_MHz": 0.188, "highest_NQR_line_MHz": 0.142}, "H23": {"Vzz_1e21_V_per_m2": 2.64, "asymmetry": 0.08, "isotope": "2H", "quadrupole_coupling_size_MHz": 0.183, "highest_NQR_line_MHz": 0.141}, "H24": {"Vzz_1e21_V_per_m2": 2.79, "asymmetry": 0.03, "isotope": "2H", "quadrupole_coupling_size_MHz": 0.193, "highest_NQR_line_MHz": 0.146}, "O1": {"Vzz_1e21_V_per_m2": 19.4, "asymmetry": 0.04, "isotope": "17O", "quadrupole_coupling_size_MHz": 12.0, "highest_NQR_line_MHz": 3.61}, "O2": {"Vzz_1e21_V_per_m2": -16.9, "asymmetry": 0.96, "isotope": "17O", "quadrupole_coupling_size_MHz": 10.4, "highest_NQR_line_MHz": 2.78}, "O3": {"Vzz_1e21_V_per_m2": 19.7, "asymmetry": 0.04, "isotope": "17O", "quadrupole_coupling_size_MHz": 12.2, "highest_NQR_line_MHz": 3.65}, "O4": {"Vzz_1e21_V_per_m2": 19.4, "asymmetry": 0.01, "isotope": "17O", "quadrupole_coupling_size_MHz": 12.0, "highest_NQR_line_MHz": 3.59}, "O5": {"Vzz_1e21_V_per_m2": 19.5, "asymmetry": 0.01, "isotope": "17O", "quadrupole_coupling_size_MHz": 12.1, "highest_NQR_line_MHz": 3.62}, "O6": {"Vzz_1e21_V_per_m2": 19.6, "asymmetry": 0.05, "isotope": "17O", "quadrupole_coupling_size_MHz": 12.2, "highest_NQR_line_MHz": 3.65}, "O7": {"Vzz_1e21_V_per_m2": 19.3, "asymmetry": 0.01, "isotope": "17O", "quadrupole_coupling_size_MHz": 11.9, "highest_NQR_line_MHz": 3.58}, "O8": {"Vzz_1e21_V_per_m2": 19.8, "asymmetry": 0.05, "isotope": "17O", "quadrupole_coupling_size_MHz": 12.2, "highest_NQR_line_MHz": 3.67}, "O9": {"Vzz_1e21_V_per_m2": 19.8, "asymmetry": 0.09, "isotope": "17O", "quadrupole_coupling_size_MHz": 12.3, "highest_NQR_line_MHz": 3.67}, "N1": {"Vzz_1e21_V_per_m2": -1.7, "asymmetry": 0.3, "isotope": "14N", "quadrupole_coupling_size_MHz": 0.842, "highest_NQR_line_MHz": 0.694}, "N2": {"Vzz_1e21_V_per_m2": 2.25, "asymmetry": 0.75, "isotope": "14N", "quadrupole_coupling_size_MHz": 1.11, "highest_NQR_line_MHz": 1.05}, "Cl1": {"Vzz_1e21_V_per_m2": 0.67, "asymmetry": 0.76, "Vzz_axis": "at 77° to its shortest bond (to O)", "isotope": "35Cl", "quadrupole_coupling_size_MHz": 1.32, "highest_NQR_line_MHz": 0.719}, "Cl2": {"Vzz_1e21_V_per_m2": 0.7, "asymmetry": 0.67, "Vzz_axis": "at 78° to its shortest bond (to O)", "isotope": "35Cl", "quadrupole_coupling_size_MHz": 1.39, "highest_NQR_line_MHz": 0.745}}}, "structure": {"cell": {"a": 6.326, "b": 7.658, "c": 11.16, "alpha": 88.3, "beta": 76.46, "gamma": 83.81}, "sites": [["C", "1a", 0, 0, 0], ["C", "1a", -0.0044, 0.1447, 0.9224], ["C", "1a", 0.0781, 0.0919, 0.4878], ["C", "1a", 0.2319, 0.9988, 0.4057], ["C", "1a", 0.3636, 0.6786, 0.3595], ["C", "1a", 0.3694, 0.8409, 0.4375], ["C", "1a", 0.4469, 0.7851, 0.8259], ["C", "1a", 0.446, 0.9384, 0.7531], ["C", "1a", 0.581, 0.7599, 0.9066], ["C", "1a", 0.5825, 0.0641, 0.7591], ["C", "1a", 0.611, 0.8739, 0.4214], ["C", "1a", 0.6658, 0.7793, 0.2034], ["C", "1a", 0.7132, 0.9183, 0.2871], ["C", "1a", 0.7227, 0.8861, 0.9169], ["C", "1a", 0.7225, 0.0373, 0.84], ["C", "1a", 0.7375, 0.5602, 0.3665], ["C", "1a", 0.7351, 0.7062, 0.4583], ["C", "1a", 0.8567, 0.7245, 0.0933], ["C", "1a", 0.863, 0.872, 0.9996], ["H", "1a", -0.0116, 0.2099, 0.4617], ["H", "1a", 0.038, 0.0533, 0.5842], ["H", "1a", 0.112, 0.9898, 0.0601], ["H", "1a", 0.0967, 0.2505, 0.9202], ["H", "1a", 0.1455, 0.6013, 0.083], ["H", "1a", 0.2652, 0.0402, 0.3096], ["H", "1a", 0.2572, 0.7044, 0.2955], ["H", "1a", 0.3133, 0.5663, 0.4173], ["H", "1a", 0.3058, 0.8068, 0.5338], ["H", "1a", 0.34, 0.6864, 0.8191], ["H", "1a", 0.3351, 0.9574, 0.692], ["H", "1a", 0.5251, 0.8272, 0.166], ["H", "1a", 0.58, 0.6403, 0.9608], ["H", "1a", 0.5829, 0.5226, 0.2261], ["H", "1a", 0.5822, 0.1835, 0.7042], ["H", "1a", 0.6209, 0.982, 0.4809], ["H", "1a", 0.6485, 0.0477, 0.2605], ["H", "1a", 0.6583, 0.6666, 0.5517], ["H", "1a", 0.6717, 0.4431, 0.412], ["H", "1a", 0.8249, 0.6045, 0.0528], ["H", "1a", 0.8594, 0.2689, 0.7904], ["H", "1a", 0.8892, 0.919, 0.2758], ["H", "1a", 0.8985, 0.5238, 0.3077], ["H", "1a", 0.9016, 0.7305, 0.4586], ["O", "1a", 0.0064, 0.7233, 0.6738], ["O", "1a", 0.0538, 0.6955, 0.1328], ["O", "1a", 0.0437, 0.5206, 0.8342], ["O", "1a", 0.2583, 0.3579, 0.2326], ["O", "1a", 0.2685, 0.4742, 0.6333], ["O", "1a", 0.3137, 0.4037, 0.0166], ["O", "1a", 0.4064, 0.1224, 0.0943], ["O", "1a", 0.6169, 0.3553, 0.1088], ["O", "1a", 0.8897, 0.439, 0.6733], ["N", "1a", 0.5893, 0.6244, 0.2832], ["N", "1a", 0.8601, 0.1602, 0.8473], ["Cl", "1a", 0.0538, 0.5406, 0.7031], ["Cl", "1a", 0.3967, 0.3083, 0.1138]], "relaxed_in": "r²SCAN+rVV10", "starting_structure": "a measured one from the Crystallography Open Database"}, "ground_state": {"method": "r²SCAN+rVV10", "program": "dft", "energy_above_hull_meV_per_atom": 503, "magnetic_order": "none"}, "notes_on_the_results": {"notes": ["By Löwdin's projections, Cl1's p orbital along the axis of Vzz holds 1.02 electrons, and the two across it 1.01 each on average; Cl2's p orbital along the axis of Vzz holds 1.02 electrons, and the two across it 1.01 each on average. These counts move charge from anions to cations, so they compare only between sites with like neighbours, and to about 0.03 electron. In our tests an imbalance of under 0.2 electron followed the gradient poorly.", "Where the asymmetry is near 1, Vzz's sign and axis say little.", "The remaining notes are on the crystal's structure and ground state.", "Its volume ends 7% smaller than in the measured structure from which it began. The calculation leaves out thermal and zero-point expansion."]}, "run_times": {"this_property": ["r²SCAN+rVV10 single point with electric field gradients (56 atoms, 84 k-points): 34 s on 16 vCPUs (AMD EPYC).", "r²SCAN+rVV10 single point (56 atoms, 84 k-points): 54 s on 16 vCPUs (AMD EPYC).", "Together these used 23 vCPU-minutes."]}}